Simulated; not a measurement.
{"formula": "MnRh6Zn5", "space_group": "Cmmm", "property": "magnetic ground state among collinear orders", "method": {"name": "r²SCAN", "program": "dft", "known_error": "On metals of V to Ni other than oxides and halides in our tests, it told rightly whether a magnet has a net moment or is an antiferromagnet in 82 of 96, made strong magnets' net moments 14% too large on average, and gave moments to 13 of 22 that have no magnetic order. Its competing phases and elements may have used any of our builds. Put on one zero, their energies agreed within 0.13 meV per atom in nine of ten, but about one magnetic run in fifty ended in another state."}, "notes": ["The moments are spins alone, and a site's is that within a sphere whose radius is about 0.4 of its atom's shortest bond.", "A label such as Rh1 counts that element's sites, in the structure's order.", "Plain r²SCAN's moments in the antiferromagnetic metals that we tested were about right where the measured ones are large, but 1 to 2 μB too high where those are about 2 μB or less. Plain r²SCAN also gives moments, small or large, to many metals that have no magnetic order."], "caution": "Some of these results are doubtful; see the notes after them.", "values": {"magnetic_order": "antiferromagnetic", "kind_of_order_is_decided_in_this_method": true, "net_moment_μB_per_formula_unit": 0.0, "site_moments_μB": {"Mn": [3.62, -3.62], "Rh1": [0.1, -0.1], "Rh2": [0.05, -0.05]}, "list_of_orders": [{"order": "the ground state's order (spins opposed in none of the Mn–Mn pairs at 4.22 Å, all at 5.99 Å and all at 6.68 Å)", "energy_meV_per_magnetic_atom": -63}, {"order": "spins opposed in none of the Mn–Mn pairs at 4.22 Å, all at 5.99 Å and none at 6.68 Å", "energy_meV_per_magnetic_atom": -56}, {"order": "spins opposed in all of the Mn–Mn pairs at 4.22 Å, all at 5.99 Å and half at 6.68 Å", "energy_meV_per_magnetic_atom": -53}, {"order": "spins opposed in all of the Mn–Mn pairs at 4.22 Å, none at 5.99 Å and half at 6.68 Å", "energy_meV_per_magnetic_atom": -14.4}, {"order": "parallel spins", "energy_meV_per_magnetic_atom": 0}]}, "structure": {"cell": {"a": 4.23, "b": 12.673, "c": 5.976}, "sites": [["Mn", "2a", 0, 0, 0], ["Rh", "4l", 0, 0.5, 0.251], ["Rh", "8n", 0, 0.1664, 0.25], ["Zn", "2d", 0, 0, 0.5], ["Zn", "4i", 0, 0.334, 0], ["Zn", "4j", 0, 0.3334, 0.5]], "relaxed_in": "r²SCAN", "starting_structure": "a calculated one from the Alexandria database"}, "ground_state": {"method": "r²SCAN", "program": "dft", "energy_above_hull_meV_per_atom": 0}, "notes_on_the_results": {"notes": ["By their coarse meshes of k-points, the list's energies can be several meV off.", "Spins are parallel out to 4.23 Å, and opposed in all of the Mn–Mn pairs at 5.98 Å and in all at 6.68 Å.", "This is the lowest state found from six collinear starts. The list's distances and energies, per Mn, are from rougher runs with fewer k-points, on the structure relaxed from parallel spins. With the two compared states relaxed and with the full k-points, this state lies 50 meV per Mn below parallel spins. The list leaves out further states, from −5.5 up."]}}